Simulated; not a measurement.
{"formula": "MnSiO3", "space_group": "P2_1/c", "property": "formation and cohesive energy", "units": {"formation energy": "eV per atom", "cohesive energy": "eV per atom"}, "notes": ["The measured volume is a single paper's, mostly at room temperature, and other papers' can differ from it by 1 or 2%.", "These energies are for 0 K, without zero-point motion, and without spin–orbit coupling unless their method names it.", "The starting structure is a measured one from the Crystallography Open Database, with 40 atoms in the primitive cell.", "The ground states with a U are in r²SCAN+U (U = 1.7 eV on Mn) and PBE+U (U = 3.9 eV on Mn).", "Each ground state has the lowest of a few collinear magnetic orders, which needn't be the real crystal's.", "A method without structure_from relaxed the crystal itself. Its time sums all of its runs on this crystal, with any search of magnetic orders. A method with structure_from starts from that ground state, whose runs its time leaves out, and so does one with relaxed_again_from, which then relaxes the crystal by its own method. Runs on elements and free atoms, which many crystals share, are mostly left out too. Machines differ, so like runs' times can differ severalfold. K-points are counted before symmetry."], "caution": "Some of these results are doubtful; see the notes after them.", "calculated": {"the local density approximation": [{"method": "LDA", "program": "our DFT code", "notes": ["Its PAW files were made for PBE, and in tests two programs' LDA formation energies typically differed by 0.01 eV per atom, and by 0.02 in oxides."], "values": {"formation energy": -2.366}, "volume_above_measured_percent": -2.4, "magnetic_order": "antiferromagnetic", "vCPU_hours": 4.7, "longest_run": "Our DFT code, LDA single point with band energies (40 atoms, 84 k-points, bands at 67 k-points, spin-polarised): 66 s on 16 vCPUs (AMD EPYC)"}], "GGAs": [{"method": "BLYP", "program": "our DFT code", "values": {"formation energy": -2.338}, "volume_above_measured_percent": 34.4, "magnetic_order": "antiferromagnetic", "vCPU_hours": 6.9, "longest_run": "Our DFT code, BLYP relaxation (40 atoms, 72 k-points, spin-polarised, 2 steps): 67 s on 16 vCPUs (Intel Xeon)", "notes_on_the_results": {"notes": ["Its relaxed structure has space group Cmme."]}}, {"method": "PBE", "program": "our DFT code", "values": {"formation energy": -2.192}, "volume_above_measured_percent": 7.2, "magnetic_order": "antiferromagnetic", "vCPU_hours": 6.7, "longest_run": "Our DFT code, PBE single point (80 atoms, 24 k-points, spin-polarised, light settings): 1.9 min on 16 vCPUs (Intel Xeon)"}, {"method": "PBEsol", "program": "our DFT code", "values": {"formation energy": -2.205}, "volume_above_measured_percent": 1.5, "magnetic_order": "antiferromagnetic", "vCPU_hours": 5.8, "longest_run": "Our DFT code, PBEsol single point with band energies (40 atoms, 84 k-points, bands at 81 k-points, spin-polarised): 77 s on 16 vCPUs (AMD EPYC)"}, {"method": "revPBE", "program": "our DFT code", "values": {"formation energy": -2.119}, "volume_above_measured_percent": 34.9, "magnetic_order": "antiferromagnetic", "vCPU_hours": 6.9, "longest_run": "Our DFT code, revPBE relaxation (40 atoms, 20 k-points, spin-polarised, 7 steps): 2.0 min on 16 vCPUs (Intel Xeon)", "notes_on_the_results": {"notes": ["Its relaxed structure has space group Cmme."]}}, {"method": "RPBE", "program": "our DFT code", "values": {"formation energy": -2.129}, "volume_above_measured_percent": 35.8, "magnetic_order": "antiferromagnetic", "vCPU_hours": 6.9, "longest_run": "Our DFT code, RPBE relaxation (40 atoms, 84 k-points, spin-polarised, 2 steps): 2.1 min on 16 vCPUs (Intel Xeon)", "notes_on_the_results": {"notes": ["Its relaxed structure has space group Cmme."]}}], "GGAs with dispersion forces": [{"method": "BEEF-vdW", "program": "VASP 6.6.1", "values": {"formation energy": -2.302}, "volume_above_measured_percent": 7.2, "magnetic_order": "antiferromagnetic"}, {"method": "optB86b-vdW", "program": "VASP 6.6.1", "values": {"formation energy": -2.326}, "volume_above_measured_percent": 2.0, "magnetic_order": "antiferromagnetic"}, {"method": "optB88-vdW", "program": "VASP 6.6.1", "values": {"formation energy": -2.401}, "volume_above_measured_percent": 2.9, "magnetic_order": "antiferromagnetic"}, {"method": "PBE+D3", "program": "our DFT code", "caution": "Some of these results are doubtful; see the notes after them.", "values": {"formation energy": -2.268}, "volume_above_measured_percent": 1.9, "magnetic_order": "antiferromagnetic", "vCPU_hours": 5.6, "longest_run": "Our DFT code, PBE+D3 single point with band energies (40 atoms, 84 k-points, bands at 81 k-points, spin-polarised): 1.9 min on 16 vCPUs (Intel Xeon)"}, {"method": "rev-vdW-DF2", "program": "VASP 6.6.1", "values": {"formation energy": -2.314}, "volume_above_measured_percent": 2.5, "magnetic_order": "antiferromagnetic"}, {"method": "revPBE+D3", "program": "our DFT code", "caution": "Some of these results are doubtful; see the notes after them.", "values": {"formation energy": -2.235}, "volume_above_measured_percent": -2.0, "magnetic_order": "antiferromagnetic", "vCPU_hours": 5.1, "longest_run": "Our DFT code, revPBE+D3 single point (40 atoms, 90 k-points, spin-polarised): 61 s on 16 vCPUs (Intel Xeon)"}, {"method": "rVV10", "program": "VASP 6.6.1", "values": {"formation energy": -2.313}, "volume_above_measured_percent": 4.2, "magnetic_order": "antiferromagnetic"}, {"method": "vdW-DF-cx", "program": "VASP 6.6.1", "values": {"formation energy": -2.272}, "volume_above_measured_percent": 1.2, "magnetic_order": "antiferromagnetic", "notes_on_the_results": {"notes": ["Its formation energy is from antiferromagnetic fcc Mn (space group Fm-3m, not its usual form), Si (space group Fd-3m) and O₂ molecules."]}}, {"method": "vdW-DF2", "program": "VASP 6.6.1", "values": {"formation energy": -2.442}, "volume_above_measured_percent": 9.5, "magnetic_order": "antiferromagnetic"}, {"method": "vdW-DF3-opt2", "program": "VASP 6.6.1", "values": {"formation energy": -2.337}, "volume_above_measured_percent": 1.9, "magnetic_order": "antiferromagnetic", "notes_on_the_results": {"notes": ["Its formation energy is from antiferromagnetic fcc Mn (space group Fm-3m, not its usual form), Si (space group Fd-3m) and O₂ molecules."]}}], "meta-GGAs": [{"method": "LAK", "program": "VASP 6.6.1", "values": {"formation energy": -2.66}, "volume_above_measured_percent": 2.9, "magnetic_order": "antiferromagnetic"}, {"method": "MS2", "program": "VASP 6.6.1", "values": {"formation energy": -2.328}, "volume_above_measured_percent": 1.4, "magnetic_order": "antiferromagnetic", "notes_on_the_results": {"notes": ["Its formation energy is from antiferromagnetic distorted δ-Mn (space group I4/mmm, not its usual form), Si (space group Fd-3m) and O₂ molecules."]}}, {"method": "revTPSS", "program": "VASP 6.6.1", "notes": ["In our tests this functional took one or more elements, which it isn't run on, to energies that seem too low by over 0.1 eV per atom. A compound could do the same."], "values": {"formation energy": -2.247}, "volume_above_measured_percent": 2.3, "magnetic_order": "antiferromagnetic"}, {"method": "r²SCAN", "program": "our DFT code", "values": {"formation energy": -2.6, "cohesive energy": 5.88}, "volume_above_measured_percent": 1.6, "magnetic_order": "antiferromagnetic", "vCPU_hours": 8.1, "H100_GPU_hours": 0.0041, "longest_run": "Our DFT code, r²SCAN single point (40 atoms, 84 k-points, spin-polarised): 5.0 min on 4 vCPUs (Intel Xeon Platinum 8488C)", "notes_on_the_results": {"notes": ["Its formation energy is from antiferromagnetic δ-Mn (space group Im-3m, lower in r²SCAN than its usual form), Si (space group Fd-3m) and O₂ molecules."]}}, {"method": "r²SCAN", "program": "VASP 6.6.1", "values": {"formation energy": -2.603, "cohesive energy": 5.87}, "volume_above_measured_percent": 1.1, "magnetic_order": "antiferromagnetic", "notes_on_the_results": {"notes": ["Its formation energy is from antiferromagnetic δ-Mn (space group Im-3m, lower in r²SCAN than its usual form), Si (space group Fd-3m) and O₂ molecules."]}}, {"method": "r²SCAN+D3", "program": "our DFT code", "caution": "Some of these results are doubtful; see the notes after them.", "values": {"formation energy": -2.644}, "volume_above_measured_percent": -1.0, "magnetic_order": "antiferromagnetic", "vCPU_hours": 6.2, "longest_run": "Our DFT code, r²SCAN+D3 single point with band energies (40 atoms, 84 k-points, bands at 67 k-points, spin-polarised): 1.9 min on 16 vCPUs (AMD EPYC)"}, {"method": "r²SCAN+D4", "program": "our DFT code", "values": {"formation energy": -2.649}, "volume_above_measured_percent": -0.5, "magnetic_order": "antiferromagnetic", "vCPU_hours": 6.2, "longest_run": "Our DFT code, r²SCAN+D4 single point with band energies (40 atoms, 84 k-points, bands at 67 k-points, spin-polarised): 3.0 min on 16 vCPUs (AMD EPYC)"}, {"method": "r²SCAN+rVV10", "program": "our DFT code", "values": {"formation energy": -2.639, "cohesive energy": 6.0}, "volume_above_measured_percent": -1.0, "magnetic_order": "antiferromagnetic", "vCPU_hours": 6.1, "longest_run": "Our DFT code, r²SCAN+rVV10 single point with band energies (40 atoms, 84 k-points, bands at 17 k-points, spin-polarised): 2.2 min on 16 vCPUs (Intel Xeon)", "notes_on_the_results": {"notes": ["Its formation energy is from antiferromagnetic δ-Mn (space group Im-3m, lower in r²SCAN+rVV10 than its usual form), Si (space group Fd-3m) and O₂ molecules."]}}, {"method": "SCAN", "program": "VASP 6.6.1", "values": {"formation energy": -2.587}, "volume_above_measured_percent": 0.8, "magnetic_order": "antiferromagnetic"}], "functionals with a Hubbard U": [{"method": "PBE+U", "program": "our DFT code", "is_fitted_to_such_measurements": true, "notes": ["The reference energies of O₂, F₂, Cl₂ and each metal with a U, and most values of U, were fitted to measured formation enthalpies, which may have included this crystal's."], "values": {"formation energy": -2.713}, "volume_above_measured_percent": 6.7, "magnetic_order": "antiferromagnetic", "vCPU_hours": 7.1, "longest_run": "Our DFT code, PBE+U single point with band energies (40 atoms, 84 k-points, bands at 81 k-points, spin-polarised): 1.8 min on 16 vCPUs (AMD EPYC)"}, {"method": "r²SCAN+U", "program": "our DFT code", "is_fitted_to_such_measurements": true, "notes": ["The reference energies of O₂, F₂, Cl₂ and each metal with a U, and most values of U, were fitted to measured formation enthalpies, which may have included this crystal's."], "values": {"formation energy": -2.707}, "volume_above_measured_percent": 1.0, "magnetic_order": "antiferromagnetic", "vCPU_hours": 5.5, "H100_GPU_hours": 0.0013, "longest_run": "Our DFT code, r²SCAN+U single point with band energies (40 atoms, 84 k-points, bands at 21 k-points, spin-polarised): 7.5 min on 4 vCPUs (Intel Xeon Platinum 8259CL)"}], "hybrid functionals": [{"method": "B3LYP", "program": "our DFT code", "values": {"formation energy": -2.662}, "volume_above_measured_percent": 6.7, "magnetic_order": "antiferromagnetic", "vCPU_hours": 18, "H100_GPU_hours": 0.0041, "longest_run": "Our DFT code, B3LYP relaxation (40 atoms, 12 k-points, spin-polarised, 8 steps): 14 min on 16 vCPUs (Intel Xeon)"}, {"method": "HSE06", "program": "our DFT code", "values": {"formation energy": -2.555}, "volume_above_measured_percent": 3.1, "magnetic_order": "antiferromagnetic", "vCPU_hours": 15, "H100_GPU_hours": 0.0041, "longest_run": "Our DFT code, HSE06 single point (40 atoms, 12 k-points, spin-polarised): 8.7 min on 16 vCPUs (Intel Xeon)"}, {"method": "HSEsol", "program": "our DFT code", "values": {"formation energy": -2.624}, "volume_above_measured_percent": -0.2, "magnetic_order": "antiferromagnetic", "vCPU_hours": 29, "H100_GPU_hours": 0.0041, "longest_run": "Our DFT code, HSEsol relaxation (40 atoms, 12 k-points, spin-polarised, 9 steps): 33 min on 16 vCPUs (AMD EPYC)"}, {"method": "PBE0", "program": "our DFT code", "values": {"formation energy": -2.565}, "volume_above_measured_percent": 2.9, "magnetic_order": "antiferromagnetic", "vCPU_hours": 17, "H100_GPU_hours": 0.0041, "longest_run": "Our DFT code, PBE0 relaxation (40 atoms, 12 k-points, spin-polarised, 6 steps): 8.1 min on 16 vCPUs (AMD EPYC)"}, {"method": "r²SCAN0", "program": "our DFT code", "values": {"formation energy": -2.766}, "volume_above_measured_percent": -0.5, "magnetic_order": "antiferromagnetic", "vCPU_hours": 16, "H100_GPU_hours": 0.0041, "longest_run": "Our DFT code, r²SCAN0 single point (40 atoms, 12 k-points, spin-polarised): 7.9 min on 16 vCPUs (AMD EPYC)"}, {"method": "r²SCANh", "program": "our DFT code", "values": {"formation energy": -2.681}, "volume_above_measured_percent": 0.5, "magnetic_order": "antiferromagnetic", "vCPU_hours": 15, "H100_GPU_hours": 0.0041, "longest_run": "Our DFT code, r²SCANh single point (40 atoms, 12 k-points, spin-polarised): 5.8 min on 16 vCPUs (AMD EPYC)"}]}, "without_a_value": [{"methods": ["AM05 in VASP"], "why": "It ran, and gave no value of this that we count. Its report says: Elemental O couldn't be calculated in AM05, so there is no formation energy."}, {"methods": ["OFR2 in VASP"], "why": "Our set-up doesn't run it."}], "notes_on_the_results": {"notes_on_several_methods": [{"methods": ["LDA", "PBE", "PBEsol", "optB86b-vdW", "optB88-vdW", "PBE+D3", "rev-vdW-DF2", "revPBE+D3", "rVV10", "vdW-DF-cx", "vdW-DF2", "vdW-DF3-opt2", "MS2", "revTPSS", "B3LYP"], "note": "Its relaxed structure has space group C2/c."}, {"methods": ["BLYP", "PBE", "PBEsol", "revPBE", "RPBE", "BEEF-vdW"], "note": "Its formation energy is from α-Mn (space group I-43m, taken as ferrimagnetic, unlike the real metal), Si (space group Fd-3m) and O₂ molecules."}, {"methods": ["BEEF-vdW", "r²SCAN in our DFT code", "HSE06", "HSEsol", "PBE0"], "note": "Its relaxed structure has space group C2/c, to within 0.1 Å."}, {"methods": ["optB86b-vdW", "optB88-vdW", "PBE+D3", "rev-vdW-DF2", "revPBE+D3", "rVV10", "vdW-DF2", "revTPSS"], "note": "Its formation energy is from antiferromagnetic γ-Mn (space group I4/mmm, not its usual form), Si (space group Fd-3m) and O₂ molecules."}, {"methods": ["PBE+D3", "revPBE+D3", "r²SCAN+D3", "HSE06+D3"], "note": "D3's coefficients change steeply with this crystal's size, which may have given it a false cell, energy, modulus or magnetic order."}, {"methods": ["LAK", "r²SCAN+D3", "r²SCAN+D4", "SCAN", "B3LYP", "HSE06", "HSEsol", "PBE0", "r²SCAN0", "r²SCANh"], "note": "Its formation energy is from antiferromagnetic δ-Mn (space group Im-3m, not its usual form), Si (space group Fd-3m) and O₂ molecules."}]}}